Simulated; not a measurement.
{"formula": "Y2Pt4CuGe3", "space_group": "P-4m2", "property": "orbital make-up of the electronic states", "method": {"name": "r²SCAN, with Löwdin's projections of the states", "program": "our DFT code", "known_error": "In our tests on 61 crystals, our DFT code and VASP agreed within 0.05 eV on a centre and 1 point on a share nine times in ten, but another choice of orbitals often changes a share by 10 to 60% of itself, and typically moves a centre by 0.1 eV, or by 0.3 for an early metal's d and 0.7 for a metal's p."}, "notes": ["Our DFT code projects the states on free atoms' orbitals, made orthogonal by Löwdin's method, and our own script averages over energy, so counts and shares are approximate.", "A shell's centre is the mean energy of the middle 80% of its filled states, over all its element's atoms, and its marks are the means around their 10% and 90% points. Its count includes its share of the bonds, so a formally empty shell has one too.", "Energies are from the Fermi level, and states are counted down to −12 eV, or −17 for Y 4d, Ge 4s and Ge 4p. A shell may have gaps between its marks, so its centre is a mean and needn't be a level. Weight in a distant band can pull a mark far out, and the centre too.", "Densities of states are of both spins, and are converged to about 5%, except beside narrow peaks and in dips. Those at the Fermi level are averaged over about 0.1 eV, so beside a steep edge they take in its tail.", "The rest of the states lies in shells that aren't named, such as most elements' outer s, or in no orbital, as between the atoms. Most metals' empty p shells aren't projected on, so their neighbours' counts and shares take in part of that weight.", "The d shell of Y is wide enough to take in part of the neighbours' states, so its weight in the filled states and at the Fermi level can be too high.", "These states are calculated without spin–orbit coupling, which would split Pt 5d."], "structure": {"cell": {"a": 4.222, "c": 10.149}, "sites": [["Y", "2g", 0, 0.5, 0.2587], ["Pt", "1a", 0, 0, 0], ["Pt", "1b", 0.5, 0.5, 0], ["Pt", "2g", 0, 0.5, 0.6307], ["Cu", "1c", 0.5, 0.5, 0.5], ["Ge", "1d", 0, 0, 0.5], ["Ge", "2g", 0, 0.5, 0.8653]], "relaxed_in": "r²SCAN", "starting_structure": "a calculated one from the Alexandria database"}, "values": {"filled_shells": {"Y 4d": {"electrons_per_atom": 2.0, "centre_eV": -2.83, "lower_mark_eV": -7.7, "upper_mark_eV": -0.3}, "Pt 5d": {"electrons_per_atom": 9.0, "centre_eV": -4.01, "lower_mark_eV": -5.8, "upper_mark_eV": -1.9}, "Cu 3d": {"electrons_per_atom": 9.7, "centre_eV": -2.85, "lower_mark_eV": -4.6, "upper_mark_eV": -1.7}, "Ge 4s": {"electrons_per_atom": 1.4, "centre_eV": -9.66, "lower_mark_eV": -11.1, "upper_mark_eV": -3.2}, "Ge 4p": {"electrons_per_atom": 3.0, "centre_eV": -4.13, "lower_mark_eV": -6.6, "upper_mark_eV": -0.7}}, "states_at_the_fermi_level_per_eV_per_atom": 0.47, "mean_states_per_eV_per_atom_in_ranges_from_the_fermi_level": {"−1.5 to 0 eV": 0.47, "−0.3 to 0 eV": 0.53, "0 to 0.3 eV": 0.47, "0 to 1.5 eV": 0.4}, "shares_at_the_fermi_level_percent": {"Pt 5d": 33, "Y 4d": 27, "Ge 4p": 23, "Cu 3d": 3, "Ge 4s": 2, "the rest": 13}, "states_at_the_fermi_level_per_eV_per_atom_of_its_element": {"Y 4d": 0.63, "Pt 5d": 0.38, "Cu 3d": 0.13, "Ge 4s": 0.031, "Ge 4p": 0.36}}, "ground_state": {"method": "r²SCAN", "program": "our DFT code", "energy_above_hull_meV_per_atom": 20, "magnetic_order": "none"}, "notes_on_the_results": {"notes": ["Within 1.5 eV of the Fermi level the density of states, per eV and atom and averaged over about 0.1 eV, is highest (0.61) at −0.50 eV. Within 1.5 eV of the Fermi level it is lowest (0.30) at +1.30 eV."]}, "run_times": {"this_property": ["Our DFT code, r²SCAN single point with density of states (10 atoms, 324 k-points, 1,792-point k-mesh for the density of states): 39 s on 16 vCPUs (AMD EPYC)."]}}